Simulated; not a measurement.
{"formula": "CuGa2AsTe2", "space_group": "I-4m2", "property": "point defect", "of": {"defect": "As on Te's site"}, "method": {"name": "DD-RSH-CAM supercell at one k-point, with the atoms held where r²SCAN+rVV10 left them after a search in PBEsol, and corrected for its size", "program": "VASP 6.6.1, with our DFT code for the band gap and the permittivities, and pydefect 0.10.1 for the correction", "known_error": "This sort of defect wasn't checked systematically, but donors' levels deeper than 0.1 eV were 0.4 eV from measured ones on average, and anion vacancies' 0.2 eV."}, "notes": ["Those differ slightly, which adds to the error of any difference between the runs, and can by itself fail a check.", "Charges from +1 to −1 were calculated, in a supercell of 54 atoms whose images lie 12.4 Å apart. There, at one mean-value k-point, away from Γ, VASP relaxed seven defect structures with PBEsol, and then, with r²SCAN+rVV10, the best at each charge that the defect held. A relaxation stops, often at its first step in the second functional, once it is predicted to gain under 4 meV more in the first or 8 meV in the second, and that gain is counted. One that runs out of steps may have up to 50 meV left. The size correction (after Kumagai and Oba) uses a static permittivity of 12.3 to 12.5 by axis, from our DFT code's perturbation theory with r²SCAN. That functional gives this crystal a direct gap of only 0.42 eV, so the permittivity is a rough one, from a coarse k-mesh that avoids the points of high symmetry.", "Only the nearest neighbours are listed, so longer bonds may be left out.", "The remaining notes are on the crystal's structure and ground state.", "The ground state's two gaps alone don't show whether spin–orbit coupling has inverted the bands.", "r²SCAN+rVV10 puts Cu's and Ag's filled d levels too high, so such a compound's gap is typically 0.6 to 1.1 eV too narrow, and can close.", "With spin–orbit coupling a gap in r²SCAN+rVV10 is usually too narrow, unless the bands are inverted, so it needn't be nearer the real one than the gap without."], "caution": "Some of these results are doubtful; see the notes after them.", "values": {"host_band_gap_eV": 1.17, "stable_charges": [0, -1], "transition_levels": [{"charges": "0/-1", "above_valence_band_eV": null, "below_conduction_band_eV": null}]}, "structure": {"cell": {"a": 4.141, "c": 17.755}, "sites": [["Cu", "2a", 0, 0, 0], ["Ga", "4e", 0, 0, 0.3266], ["As", "2c", 0, 0.5, 0.25], ["Te", "4f", 0, 0.5, 0.582]], "relaxed_in": "r²SCAN+rVV10", "starting_structure": "a calculated one, made by putting other elements into a structure from the Materials Project or the Crystallography Open Database and relaxing it with the learned potential PET-OMat"}, "ground_state": {"method": "r²SCAN+rVV10", "program": "our DFT code", "energy_above_hull_meV_per_atom": 17, "magnetic_order": "none"}, "notes_on_the_results": {"notes": ["VASP then ran DD-RSH-CAM on two of the defect's structures and on the perfect cell, with the atoms held. Those are the states that were stable in r²SCAN or might become so, and the hybrid hasn't tested any other charge. The valence-band top is the perfect cell's highest level, moved by r²SCAN's step from its k-point to the true top, and the gap of 1.2 eV is DD-RSH-CAM's by our DFT code. These values leave out spin–orbit coupling, which narrows the ground state's gap by 0.15 eV. DD-RSH-CAM's share of exact exchange falls from 100% at short range to 8% at long range, which is the inverse of the crystal's electronic permittivity, and is half way between at 0.4 Å. In our tests DD-RSH-CAM gives Cu₂O its measured gap, but makes those of CuCl, CuBr and CuI 0.5 to 0.8 eV too wide.", "A carrier is widely spread in the hybrid. In so small a cell its exchange with itself and the size correction then make its level too deep, so that isn't settled. In our tests such acceptors came out 0.15 to 0.35 eV deeper than measured.", "As the Fermi level rises through the gap, the defect's charge goes from 0 to −1. (0/−1) isn't settled, and came out 0.25 eV above the valence-band top and 0.93 eV below the conduction-band bottom. No positive state was found to be stable in the gap.", "Counting from the valence-band top, the study from r²SCAN+rVV10's energies, in HSE06's gap of 0.9 eV, has (0/−1) shallow, about 0.034 eV from the valence-band top by a hydrogen-like model.", "At a charge of −1, it has 2 Cu at 2.35 Å and 2 Ga at 2.42 Å, where Te had 2 Cu at 2.53 Å and 2 Ga at 2.63 Å. At a charge of 0, with one unpaired electron and 47% of the atoms' spin on one As, one Cu and two Te, it has 2 Cu at 2.34 to 2.36 Å and 2 Ga at 2.43 Å, where Te had 2 Cu at 2.53 Å and 2 Ga at 2.63 Å.", "At a charge of 0 a carrier has a wide orbital, which in so small a cell gains up to 0.14 eV too much by exchange with itself, so it may be bound that much less."]}, "run_times": {"this_property": ["Our DFT code, r²SCAN DFPT permittivity and Born charges with their ground state (6 atoms, 243 k-points, 3,087-point k-mesh for the density and further k-points of its own for the field's response): 34 s on 16 vCPUs (AMD EPYC).", "Our DFT code, RPA@r²SCAN dielectric matrix at one q-point with its ground state (6 atoms, 9 k-points, 635 empty bands, 150 eV screening cutoff): 14 s on 16 vCPUs (AMD EPYC).", "Our DFT code, DD-RSH-CAM single point (6 atoms, 147 k-points): 67 s on 16 vCPUs (AMD EPYC).", "Our DFT code, DD-RSH-CAM's screened stand-in single point with band energies (6 atoms, 147 k-points, bands at 4 k-points): 2.1 min on 16 vCPUs (AMD EPYC).", "Our DFT code, r²SCAN single point, 2 runs (6 atoms): 8 s (64 k-points) and 9 s (243 k-points) on 4 vCPUs (AMD EPYC).", "Our DFT code, r²SCAN single point with band energies, 3 runs (6 atoms): from 9 s (147 k-points, bands at 4 k-points) to 16 s (144 k-points, bands at 87 k-points) on 4 vCPUs (AMD EPYC), summing to 38 s.", "Our DFT code, HSE06 single point with band energies (6 atoms, 147 k-points, bands at 4 k-points): 87 s on 16 vCPUs (AMD EPYC).", "Our DFT code, HSE06 single point (6 atoms, 147 k-points): 37 s on 16 vCPUs (AMD EPYC).", "Our DFT code, r²SCAN DFPT permittivity and Born charges with their ground state (6 atoms, 64 k-points): 4.2 min on 4 vCPUs (AMD EPYC).", "Our DFT code, r²SCAN DFPT Γ-point phonons with their ground state (6 atoms, 64 k-points): 18 min on 4 vCPUs (AMD EPYC).", "pydefect, finite-size charge corrections, 7 runs: 2 s each on 4 vCPUs, summing to 14 s.", "Its runs, timed or not, include those on the perfect crystal, and the semilocal search for the defect's structures."]}}